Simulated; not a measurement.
{"formula": "ZrFeAl4", "space_group": "Pmma", "property": "Bader charges", "method": {"name": "r²SCAN, with Bader's analysis of the density", "program": "our DFT code", "known_error": "In our tests on over 100 crystals, our DFT code's and VASP's mean charges of an element differed by 0.01 e in the median, and by about 0.3 e at most, in perchlorates, where our DFT code's match a calculation with all the electrons."}, "notes": ["Sites are numbered by element in the order of the structure's list, and are given only where an element's atoms differ by 0.05 e or more.", "A Bader charge is not an oxidation state: in a salt it's usually smaller, and in an alloy it also counts how the atoms share the space.", "Our own script averages the atoms' charges, and gives any maximum of the density on a bond between two like atoms of a non-metal or metalloid to those atoms.", "Electrons between the atoms, as in an electride, count as an atom's unless the density has a maximum there.", "The remaining notes are on the crystal's structure and ground state.", "r²SCAN puts the magnetic metals Cr, Fe and Co too low in energy beside many of their compounds, so one that has been made can seem unstable, most of all where that element is among its competing phases.", "r²SCAN can give a metal moments that are too large, or that the real one lacks, and can choose the wrong order."], "structure": {"cell": {"a": 7.437, "b": 3.938, "c": 6.49}, "sites": [["Zr", "2e", 0.25, 0, 0.3841], ["Fe", "2e", 0.25, 0, 0.7913], ["Al", "2a", 0, 0, 0], ["Al", "2f", 0.25, 0.5, 0.0436], ["Al", "4j", 0.0656, 0.5, 0.6864]], "relaxed_in": "r²SCAN", "starting_structure": "a calculated one from the Alexandria database"}, "values": {"mean_charges_e": {"Zr": 1.28, "Fe": -4.47, "Al": 0.8}, "charges_of_unlike_sites_e": {"Al1": 1.3, "Al2": 0.57, "Al3": 0.66}, "mean_basin_volumes_Å3": {"Zr": 16.5, "Fe": 30.1, "Al": 12.1}}, "ground_state": {"method": "r²SCAN", "program": "our DFT code", "energy_above_hull_meV_per_atom": 131, "magnetic_order": "antiferromagnetic"}, "run_times": {"this_property": ["Our DFT code, r²SCAN single point with Bader charges (24 atoms, 240 k-points, spin-polarised): 75 s on 16 vCPUs (Intel Xeon)."]}}